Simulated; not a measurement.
{"formula": "Na2Cr2VTe6", "space_group": "C2/m", "property": "magnetic ground state among collinear orders", "method": {"name": "r²SCAN+rVV10", "program": "dft", "known_error": "On metals of V to Ni other than oxides and halides in our tests, it told rightly whether a magnet has a net moment or is an antiferromagnet in 82 of 96, made strong magnets' net moments 14% too large on average, and gave moments to 13 of 22 that have no magnetic order. Its competing phases and elements may have used any of our builds. Put on one zero, their energies agreed within 0.13 meV per atom in nine of ten, but about one magnetic run in fifty ended in another state."}, "notes": ["The moments are spins alone, and a site's is that within a sphere whose radius is about 0.4 of its atom's shortest bond.", "A label such as Te1 counts that element's sites, in the structure's order.", "The values with spin–orbit coupling rest on a further run, with no atom moved and the spins started along c. All the others leave it out.", "The polarisation is averaged over about 0.1 eV.", "Moments that are too large can reverse the polarisation's sign, as they do in iron.", "In our tests, without rVV10, r²SCAN made most magnetic metals' net moments too large, a few by over half. A weak moment can be several times too large, and even a large one may not be real."], "caution": "Some of these results are doubtful; see the notes after them.", "values": {"magnetic_order": "ferromagnetic", "kind_of_order_is_decided_in_this_method": false, "net_moment_μB_per_formula_unit": 7.47, "magnetisation_T": 0.29, "site_moments_μB": {"Cr": 3.12, "V": 1.94, "Te1": -0.14, "Te2": -0.15}, "spin_polarisation_at_fermi_level_percent": 59, "with_spin_orbit": {"sizes_of_spin_moments_μB": {"Cr": 3.14, "V": 1.99}, "net_spin_moment_μB_per_formula_unit": 7.77}, "without_it_on_the_same_k_points": {"sizes_of_spin_moments_μB": {"Cr": 3.13, "V": 1.99}, "net_spin_moment_μB_per_formula_unit": 7.75}, "list_of_orders": [{"order": "parallel spins", "energy_meV_per_magnetic_atom": 0}, {"order": "spins opposed in none of the Cr–V pairs at 3.83 Å, none of the Cr–Cr pairs at 3.89 Å and all at 7.89 Å", "energy_meV_per_magnetic_atom": 1.6}, {"order": "spins opposed in half of the Cr–V pairs at 3.83 Å, 1/4 of the Cr–Cr pairs at 3.89 Å and 3/4 at 7.89 Å", "energy_meV_per_magnetic_atom": 22}, {"order": "spins opposed in all of the Cr–V pairs at 3.83 Å, all of the Cr–Cr pairs at 3.89 Å and all at 7.89 Å", "energy_meV_per_magnetic_atom": 30}, {"order": "Cr opposed to V (spins opposed in all of the Cr–V pairs at 3.83 Å, none of the Cr–Cr pairs at 3.89 Å and none at 7.89 Å)", "energy_meV_per_magnetic_atom": 37}]}, "structure": {"cell": {"a": 6.836, "b": 11.605, "c": 7.903, "beta": 106.56}, "sites": [["Na", "4g", 0, 0.1649, 0], ["Cr", "4h", 0, 0.3304, 0.5], ["V", "2c", 0, 0, 0.5], ["Te", "4i", 0.2704, 0, 0.295], ["Te", "8j", 0.2403, 0.1655, 0.7076]], "relaxed_in": "r²SCAN+rVV10", "starting_structure": "a calculated one from the Alexandria database"}, "ground_state": {"method": "r²SCAN+rVV10", "program": "dft", "energy_above_hull_meV_per_atom": 53}, "notes_on_the_results": {"notes": ["By their coarse meshes of k-points, the list's energies can be several meV off.", "The magnetic order is undecided, since the lowest states are too close to rank with confidence. One of them has opposed spins and no net moment, and the values are for another.", "This is the lowest state found from 13 collinear starts. The list's distances and energies, per Cr or V atom, are from rougher runs with fewer k-points, on the structure relaxed from parallel spins. With the full k-points, and relaxed only where that promised a gain, the best other state lies 2.1 meV per Cr or V atom higher. The list leaves out further states, from +31 up."]}}